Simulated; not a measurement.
{"formula": "CsBiSnTe3", "space_group": "P2_1/m", "property": "effective masses", "method": {"name": "r²SCAN+rVV10 without spin–orbit coupling or phonons, as the bare bands' conductivity masses, averaged over each edge's carriers at 300 K", "program": "The DFT code and BoltzTraP2 26.3.1"}, "notes": ["A carrier's mass is the harmonic mean over directions.", "The distance to the next band is the least at one k-point, among the states within 0.1 eV of the edge.", "Spin–orbit coupling on its heavy atoms can change the masses markedly.", "Coordinates of k are in the reciprocal axes of the conventional cell.", "The remaining notes are on the crystal's structure and ground state.", "The ground state's two gaps alone don't show whether spin–orbit coupling has inverted the bands.", "Without spin–orbit coupling, the gap in r²SCAN+rVV10 of a compound of Pb, Bi or Po can be far wider than the real one, as it is in PbTe and Bi₂Te₃.", "With spin–orbit coupling a gap in r²SCAN+rVV10 is usually too narrow, unless the bands are inverted, so it needn't be nearer the real one than the gap without."], "caution": "Some of these results are doubtful; see the notes after them.", "values": {"electron_mass_mₑ": 0.34, "electron_masses_by_direction_mₑ": {"along b": 0.13, "at 5° from the normal to the bc plane": 1.1, "at 5° from c": 2.2}, "electron_density_of_states_mass_mₑ": 0.82, "effective_density_of_conduction_states_at_300_K_per_cm3": 1.9e+19, "conduction_bottom_at": "near k = (0, 0, 0.22)", "distance_to_the_next_conduction_band_eV": 0.3, "hole_mass_mₑ": 0.75, "hole_masses_by_direction_mₑ": {"along b": 0.35, "at 11° from [101]": 1.1, "at 3° from [10−1]": 3.4}, "hole_density_of_states_mass_mₑ": 2.0, "effective_density_of_valence_states_at_300_K_per_cm3": 7.1e+19, "valence_top_at": "near k = (0, 0.05, 0)", "distance_to_the_next_valence_band_eV": 0.55}, "structure": {"cell": {"a": 9.727, "b": 4.436, "c": 12.238, "beta": 111.62}, "sites": [["Cs", "2e", 0.2281, 0.25, 0.2774], ["Bi", "2e", 0.6298, 0.25, 0.1548], ["Sn", "2e", 0.1256, 0.25, 0.5516], ["Te", "2e", 0.1218, 0.25, 0.7835], ["Te", "2e", 0.6116, 0.25, 0.9011], ["Te", "2e", 0.6588, 0.25, 0.4256]], "relaxed_in": "r²SCAN+rVV10", "starting_structure": "a calculated one from the Alexandria database"}, "ground_state": {"method": "r²SCAN+rVV10", "program": "dft", "energy_above_hull_meV_per_atom": 0, "magnetic_order": "none"}, "notes_on_the_results": {"notes": ["Spin–orbit coupling may invert these bands, which would make these masses false."], "on_the_method": {"known_error": "Spin–orbit coupling takes much of this crystal's gap, so these masses can be far off, which our tests don't cover."}}, "run_times": {"this_property": ["r²SCAN+rVV10 single point with band energies, 6 runs (12 atoms, 18 k-points): from 9 s (bands at 39 k-points) to 71 s (bands at 320 k-points) on 16 vCPUs (Intel Xeon), summing to 3.9 min.", "r²SCAN+rVV10 single point with band energies (12 atoms, 18 k-points, bands at 2 k-points): 6 s on 4 vCPUs (AMD EPYC).", "BoltzTraP2, band interpolation and Boltzmann transport (12 atoms, 3 bands, 710 irreducible k-points): 15 s on 4 vCPUs (Intel Xeon).", "Together these used 63 vCPU-minutes."]}}